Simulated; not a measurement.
{"material": "amorphous SiO₂/largely crystalline HfO₂ with an oxide layer of Nb, at 10.9×10¹⁴ cations/cm²", "family": "thinner and thicker dipole layers between amorphous silica and largely crystalline hafnia", "design": {"dopant": "Nb", "codopant": null, "share": 50, "cations": 12}, "added_cations_1e14_per_cm2": {"Nb": 10.88}, "method": "Learned potentials made this structure. NEP89 quenched the two films, and PET-MAD relaxed them, and then, with every mass set to 25 u, melted the middle of the stack at 5000 K, held it at 3200 K for 4.5 ps, cooled it to 1400 K in 9 ps and then to 100 K, and relaxed it. r²SCAN at 500 eV (PAW, Γ point, dipole correction) then relaxed it for up to 12 steps, towards 0.12 eV/Å. Atoms tagged 0 stayed where the potentials put them, and those tagged 2 moved as one body. The undoped stacks' and crystalline oxides' values were calculated beforehand in the DFT code, with the same PAW files. A threshold shift is the vacuum step of a blank, which is the same stack with a layer of HfO₂, less this stack's. The blank's layer has as many cations as this one. What HSE06 adds to the blank is taken from a blank with eight. No cell was tested for whether bonds still join the silica to the hafnia.", "check_against_measurements": "At this dose the method failed its check. With La, Al and Y, mean shifts from the blank were 0.37 V off, where predicting no shift gives 0.29, though the three came out in the measured order. From the stack with no layer, which wasn't the check's zero, they were 0.20 V off. The measured values were interpolated or scaled from other doses, and the other elements and quantities are unchecked at this one. No measured shift was compared for Nb.", "limits": "There is no silicon channel, gate metal or fixed charge, and the layer was put at the interface by hand. The potentials have no explicit long-range electrostatics. PET-MAD's energies favour large dipoles more than r²SCAN's do, so it probably exaggerates differences between layers. The slab's free faces can set its gap. The melt's height is fixed by an assumed volume for each oxide, which the added thickness mostly repeats.", "note": "This is one small glass. Its step scatters from glass to glass by 0.6 to 1.2 V, depending on the layer, so only the mean of many is a prediction. A state's shares are as the DFT code divides it among the atoms, and another division would give other shares.", "zero_of_the_shifts": "The blank only adds HfO₂ to HfO₂, which should shift nothing, yet its vacuum step lies 0.41 ± 0.05 V from that of the stack with no layer, for an unknown cause. So the zero of these shifts is unsure by about that much, and those from the blank were mostly more negative than the measured ones.", "threshold_shift_of_all_cells_V": {"mean": -0.447, "standard_error": 0.063, "cells": 127, "mean_from_the_stack_with_no_layer": -0.03}, "r2SCAN": {"vacuum_step_hafnia_less_silica_eV": -1.774, "slab_gap_eV": 3.364, "highest_filled_state_shares": {"Si": 0.0, "O": 0.95, "Hf": 0.01, "Nb": 0.04}, "lowest_empty_state_shares": {"Si": 0.0, "O": 0.31, "Hf": 0.02, "Nb": 0.67}, "threshold_shift_V": 0.16, "largest_force_left_eV_per_angstrom": 0.076, "dopants": {"Nb": {"effective_coordination_number": 4.96, "oxygen_bond_angstrom": 1.945, "share_of_its_oxygens_on_Si": 0.29, "share_of_its_oxygens_on_Hf": 0.29}}, "Si_O_Si_bridges": 42, "oxygens_on_one_Si": 12, "O_O_bonds": 0}, "structure_from_the_learned_potentials": {"cell_angstrom": [10.5, 10.5, 31.0], "elements": "Si O Si O O Si Si O Si O O O O Si O Si O O O O Si O Si O O Si Si Si O O O O Si O O Si O O O Si O O O Si O Si O O O O O O O Si Si O O O O O O O Si Si Si O Si O O Si O O Hf Hf Hf Hf Hf O O O Hf Hf O Hf Hf O O O O O O Hf O O O O O O Hf Hf O Hf O O O O O O Hf O O O Hf O Hf O Hf Hf O O O O O Hf O Hf O O O O O Hf Hf O Hf Hf O O O O O O O O O Nb O Nb O Nb O Nb O O O O O Nb O O Nb O Nb O O Nb O Nb O O O O O O O O O O O Nb Nb Nb O O O O", "tags": "111100101001000000000101111000010101001010100010101100110001111111110011222122222111221121121212111112121112121222121121221212121221122121112122111111111111111111111111111111111111111111", "positions_angstrom": [[6.811, 4.751, 8.887], [3.271, 3.449, 10.778], [0.738, 0.832, 11.67], [7.108, 7.039, 15.068], [0.617, 8.298, 5.571], [5.634, 7.336, 8.252], [3.941, 4.79, 10.175], [6.863, 6.361, 8.702], [6.72, 10.475, 14.255], [8.092, 10.269, 7.648], [0.619, 5.64, 5.707], [4.864, 7.822, 9.577], [3.835, 1.949, 5.081], [0.667, 4.243, 6.537], [4.625, 6.351, 7.426], [8.202, 0.136, 6.053], [4.425, 3.103, 7.322], [7.179, 9.641, 5.241], [0.771, 4.534, 8.136], [8.822, 2.155, 8.282], [4.677, 1.736, 8.161], [5.254, 4.444, 9.288], [8.435, 2.931, 6.915], [2.756, 9.339, 9.192], [5.74, 2.724, 11.403], [3.688, 5.308, 13.04], [4.259, 2.185, 11.05], [1.352, 7.004, 6.167], [7.817, 1.752, 5.93], [5.42, 7.312, 5.08], [9.778, 3.491, 6.215], [0.33, 8.707, 10.139], [3.579, 0.453, 5.724], [8.206, 2.528, 12.03], [2.006, 3.444, 6.104], [3.601, 8.517, 10.3], [9.753, 10.49, 5.573], [1.272, 7.04, 7.801], [2.496, 7.576, 11.03], [5.799, 8.831, 5.646], [3.757, 1.323, 12.318], [2.869, 7.014, 5.619], [1.545, 10.453, 12.808], [7.788, 0.97, 8.696], [6.238, 1.427, 8.485], [0.658, 9.84, 6.069], [7.557, 4.314, 10.272], [2.009, 0.063, 5.514], [0.489, 6.134, 10.217], [0.725, 9.852, 7.678], [7.916, 0.532, 10.228], [7.264, 0.143, 12.757], [3.978, 0.544, 7.302], [3.627, 3.347, 5.927], [0.864, 7.471, 11.074], [1.054, 0.635, 10.09], [5.976, 8.555, 7.239], [4.214, 4.76, 5.328], [7.401, 4.099, 7.438], [0.849, 8.044, 18.561], [0.324, 7.429, 12.582], [4.086, 1.453, 9.634], [7.068, 3.629, 11.695], [1.344, 5.821, 8.893], [8.245, 0.94, 11.758], [4.309, 5.556, 11.551], [1.19, 9.751, 9.224], [3.56, 3.755, 13.618], [4.566, 9.791, 5.163], [4.319, 6.324, 5.823], [9.734, 0.452, 12.046], [2.882, 5.539, 9.248], [6.913, 4.467, 24.389], [9.5, 2.714, 25.487], [4.25, 9.716, 25.48], [2.75, 4.573, 20.493], [9.503, 9.713, 25.485], [8.354, 0.967, 25.913], [5.504, 6.215, 23.904], [2.782, 6.216, 24.1], [1.666, 4.467, 24.391], [5.345, 6.049, 21.837], [6.667, 4.425, 22.258], [0.102, 2.761, 21.813], [9.5, 6.212, 25.486], [5.544, 4.47, 25.864], [9.347, 8.043, 22.026], [1.424, 4.469, 22.27], [0.294, 7.969, 25.853], [3.676, 6.459, 20.868], [9.263, 2.736, 20.201], [1.667, 7.967, 24.383], [4.07, 0.94, 21.766], [8.352, 4.467, 25.915], [6.882, 1.332, 15.174], [0.293, 4.462, 25.861], [9.378, 4.476, 21.951], [1.429, 1.037, 22.155], [2.359, 7.848, 20.104], [2.634, 1.204, 20.299], [4.15, 4.375, 22.029], [6.916, 7.962, 24.385], [6.726, 2.738, 20.327], [2.78, 2.719, 24.103], [6.652, 0.973, 22.244], [9.005, 9.51, 17.325], [0.413, 1.152, 18.696], [0.255, 2.709, 23.905], [5.264, 2.706, 21.712], [8.034, 6.213, 24.093], [6.471, 7.982, 22.135], [5.501, 2.725, 23.904], [6.917, 0.967, 24.385], [2.779, 9.717, 24.092], [0.042, 9.723, 21.778], [5.543, 0.968, 25.852], [7.914, 1.04, 20.452], [5.329, 9.854, 21.836], [8.354, 7.96, 25.913], [3.31, 5.235, 18.495], [8.029, 2.718, 24.098], [3.103, 7.97, 25.91], [9.633, 0.443, 15.219], [4.25, 2.718, 25.49], [1.436, 8.0, 22.128], [1.664, 0.966, 24.386], [9.375, 0.937, 21.906], [3.103, 0.965, 25.911], [2.96, 0.644, 14.648], [0.252, 9.718, 23.9], [5.544, 7.967, 25.856], [7.864, 7.842, 20.49], [7.963, 4.499, 20.429], [3.103, 4.47, 25.92], [4.252, 6.217, 25.489], [10.494, 6.232, 21.778], [5.502, 9.712, 23.897], [4.144, 8.938, 20.582], [3.889, 2.815, 20.123], [1.275, 6.072, 20.249], [0.259, 6.212, 23.906], [1.407, 2.908, 20.239], [0.294, 0.962, 25.859], [8.026, 9.714, 24.103], [2.54, 6.557, 15.944], [2.366, 2.273, 13.573], [4.762, 6.09, 13.934], [9.268, 5.18, 16.679], [6.984, 8.077, 18.691], [7.26, 8.218, 16.754], [0.537, 8.666, 14.903], [3.603, 9.805, 13.261], [8.168, 1.3, 18.422], [2.175, 5.781, 13.231], [5.278, 5.254, 16.332], [5.259, 9.844, 14.149], [0.299, 4.164, 17.513], [3.882, 6.35, 17.148], [4.205, 9.41, 11.491], [3.606, 7.962, 18.398], [5.072, 9.378, 18.581], [9.218, 9.619, 20.025], [1.158, 6.986, 14.329], [5.364, 7.932, 16.847], [9.178, 2.38, 16.55], [0.089, 9.667, 18.404], [10.453, 5.862, 15.246], [6.371, 5.435, 14.735], [2.868, 8.32, 13.89], [8.469, 4.306, 18.396], [6.857, 4.596, 12.984], [3.886, 0.263, 18.769], [6.426, 10.048, 20.129], [1.258, 10.221, 16.876], [7.604, 9.5, 15.243], [1.44, 9.822, 20.192], [7.935, 4.524, 15.604], [8.652, 6.857, 17.145], [1.084, 2.154, 14.85], [0.902, 0.037, 15.113], [8.128, 0.75, 16.529], [9.873, 2.722, 18.277], [9.075, 6.3, 20.24], [1.16, 2.356, 12.098], [6.588, 6.065, 20.301], [6.383, 10.152, 17.357]]}, "structure_after_r2SCAN": {"cell_angstrom": [10.5, 10.5, 31.0], "elements": "Si O Si O O Si Si O Si O O O O Si O Si O O O O Si O Si O O Si Si Si O O O O Si O O Si O O O Si O O O Si O Si O O O O O O O Si Si O O O O O O O Si Si Si O Si O O Si O O Hf Hf Hf Hf Hf O O O Hf Hf O Hf Hf O O O O O O Hf O O O O O O Hf Hf O Hf O O O O O O Hf O O O Hf O Hf O Hf Hf O O O O O Hf O Hf O O O O O Hf Hf O Hf Hf O O O O O O O O O Nb O Nb O Nb O Nb O O O O O Nb O O Nb O Nb O O Nb O Nb O O O O O O O O O O O Nb Nb Nb O O O O", "tags": "111100101001000000000101111000010101001010100010101100110001111111110011222122222111221121121212111112121112121222121121221212121221122121112122111111111111111111111111111111111111111111", "positions_angstrom": [[6.84, 4.76, 8.869], [3.397, 3.527, 10.856], [0.875, 0.941, 11.628], [7.34, 7.275, 14.949], [0.617, 8.298, 5.571], [5.634, 7.336, 8.252], [4.002, 4.856, 10.167], [6.863, 6.361, 8.702], [6.892, 10.673, 14.233], [8.092, 10.269, 7.648], [0.619, 5.64, 5.707], [4.891, 7.845, 9.577], [3.835, 1.949, 5.081], [0.667, 4.243, 6.537], [4.625, 6.351, 7.426], [8.202, 0.136, 6.053], [4.425, 3.103, 7.322], [7.179, 9.641, 5.241], [0.771, 4.534, 8.136], [8.822, 2.155, 8.282], [4.677, 1.736, 8.161], [5.289, 4.442, 9.276], [8.435, 2.931, 6.915], [2.8, 9.377, 9.169], [5.903, 2.772, 11.359], [3.882, 5.487, 13.01], [4.411, 2.274, 11.031], [1.352, 7.004, 6.167], [7.817, 1.752, 5.93], [5.42, 7.312, 5.08], [9.778, 3.491, 6.215], [0.383, 8.768, 10.14], [3.579, 0.453, 5.724], [8.369, 2.63, 11.977], [2.006, 3.444, 6.104], [3.65, 8.583, 10.288], [9.753, 10.49, 5.573], [1.272, 7.04, 7.801], [2.557, 7.643, 11.024], [5.799, 8.831, 5.646], [3.932, 1.442, 12.329], [2.869, 7.014, 5.619], [1.702, 10.566, 12.752], [7.788, 0.97, 8.696], [6.238, 1.427, 8.485], [0.658, 9.84, 6.069], [7.649, 4.373, 10.22], [2.009, 0.063, 5.514], [0.539, 6.18, 10.231], [0.725, 9.852, 7.678], [7.986, 0.57, 10.226], [7.386, 0.283, 12.722], [3.978, 0.544, 7.302], [3.627, 3.347, 5.927], [0.928, 7.532, 11.058], [1.142, 0.702, 10.045], [5.976, 8.555, 7.239], [4.214, 4.76, 5.328], [7.401, 4.099, 7.438], [1.11, 8.36, 18.538], [0.417, 7.507, 12.579], [4.108, 1.519, 9.651], [7.211, 3.714, 11.659], [1.354, 5.823, 8.888], [8.386, 1.041, 11.718], [4.419, 5.687, 11.485], [1.235, 9.799, 9.207], [3.784, 3.94, 13.602], [4.566, 9.791, 5.163], [4.319, 6.324, 5.823], [9.874, 0.554, 12.011], [2.893, 5.532, 9.248], [7.292, 4.819, 24.291], [9.88, 3.066, 25.39], [4.629, 10.068, 25.382], [3.116, 4.904, 20.409], [9.882, 10.066, 25.387], [8.733, 1.32, 25.815], [5.883, 6.567, 23.806], [3.161, 6.568, 24.002], [2.046, 4.819, 24.293], [5.709, 6.4, 21.74], [7.041, 4.78, 22.163], [0.47, 3.093, 21.711], [9.879, 6.565, 25.389], [5.923, 4.822, 25.766], [9.71, 8.376, 21.926], [1.793, 4.811, 22.176], [0.673, 8.321, 25.756], [4.033, 6.801, 20.785], [9.618, 3.06, 20.102], [2.046, 8.319, 24.286], [4.446, 1.29, 21.695], [8.731, 4.819, 25.817], [7.1, 1.553, 15.103], [0.672, 4.814, 25.763], [9.749, 4.8, 21.855], [1.81, 1.373, 22.074], [2.705, 8.185, 20.022], [3.006, 1.528, 20.239], [4.53, 4.724, 21.934], [7.295, 8.314, 24.287], [7.085, 3.074, 20.243], [3.159, 3.071, 24.006], [7.034, 1.312, 22.157], [9.262, 9.797, 17.25], [0.75, 1.452, 18.564], [0.634, 3.061, 23.807], [5.631, 3.048, 21.62], [8.413, 6.565, 23.996], [6.841, 8.331, 22.025], [5.88, 3.077, 23.806], [7.296, 1.319, 24.288], [3.158, 10.07, 23.994], [0.398, 10.058, 21.686], [5.922, 1.32, 25.754], [8.266, 1.37, 20.37], [5.691, 10.199, 21.737], [8.733, 8.312, 25.815], [3.634, 5.548, 18.43], [8.408, 3.071, 24.001], [3.482, 8.323, 25.813], [9.859, 0.701, 15.126], [4.629, 3.07, 25.392], [1.795, 8.347, 22.039], [2.043, 1.319, 24.288], [9.756, 1.278, 21.816], [3.482, 1.317, 25.813], [3.11, 0.828, 14.591], [0.631, 10.07, 23.802], [5.923, 8.319, 25.758], [8.222, 8.16, 20.385], [8.315, 4.825, 20.348], [3.482, 4.822, 25.823], [4.631, 6.569, 25.392], [10.853, 6.564, 21.683], [5.882, 10.065, 23.799], [4.457, 9.287, 20.536], [4.253, 3.146, 20.052], [1.63, 6.405, 20.165], [0.638, 6.564, 23.809], [1.772, 3.218, 20.149], [0.673, 1.314, 25.761], [8.405, 10.066, 24.005], [2.77, 6.823, 15.922], [2.552, 2.48, 13.487], [4.964, 6.329, 13.836], [9.447, 5.388, 16.601], [7.267, 8.433, 18.629], [7.539, 8.46, 16.66], [0.669, 8.85, 14.862], [3.794, 9.97, 13.235], [8.486, 1.584, 18.339], [2.371, 5.956, 13.24], [5.525, 5.532, 16.239], [5.43, 10.031, 14.181], [0.56, 4.437, 17.429], [4.154, 6.654, 17.062], [4.279, 9.51, 11.448], [3.912, 8.291, 18.315], [5.391, 9.712, 18.489], [9.528, 9.964, 19.955], [1.326, 7.182, 14.284], [5.669, 8.193, 16.753], [9.439, 2.677, 16.448], [0.376, 9.977, 18.314], [10.669, 6.047, 15.214], [6.581, 5.677, 14.634], [3.006, 8.513, 13.874], [8.725, 4.595, 18.3], [6.991, 4.716, 12.909], [4.218, 0.598, 18.691], [6.735, 10.436, 20.024], [1.515, 10.435, 16.762], [7.858, 9.73, 15.169], [1.772, 10.171, 20.092], [8.136, 4.755, 15.498], [8.877, 7.105, 17.053], [1.302, 2.372, 14.773], [1.115, 0.212, 14.994], [8.394, 1.022, 16.442], [10.19, 2.981, 18.17], [9.432, 6.622, 20.143], [1.301, 2.465, 12.034], [6.943, 6.391, 20.201], [6.645, 10.473, 17.253]]}, "run_times": ["melt and quench of 2 cells with the learned potential PET-MAD, 64 runs (186 atoms): 3,165 to 6,610 s each on 4 vCPUs (AMD EPYC, Intel Xeon).", "r²SCAN relaxation, 128 runs (186 atoms): 113 to 1,153 s each on 16 vCPUs (AMD EPYC, Intel Xeon).", "HSE06 single point, 4 runs (186 atoms): 591 to 1,228 s each on 16 vCPUs (AMD EPYC, Intel Xeon)."]}